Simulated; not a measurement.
{"formula": "CuInS2", "space_group": "I-42d", "property": "sound speeds, the Debye temperature, and rough estimates of the thermal conductivity", "method": {"name": "Christoffel's equation for sound, starting from the crystal as relaxed in r²SCAN", "program": "dft", "run_in": "r²SCAN", "by_quantity": ["Debye temperature, longitudinal speed of sound, transverse speed of sound: r²SCAN, from the elastic constants"], "in_general": "The elastic constants, from strained cells in the ground state's own method, give the speeds and the Debye temperature. Cahill's model gives the conductivity of a glass, and Slack's formula a rough one for the crystal, with no scattering calculated and the anharmonicity guessed from Poisson's ratio. In our test on 51 measured crystals, with r²SCAN's elastic constants, Slack's was typically off by a factor of 2.6, either way. The ground state's own program gives the stresses. Our own scripts fit the elastic constants to them, and apply the published formulas."}, "values": {"longitudinal_sound_speed_of_a_polycrystal_in_km/s": 4.81, "shear_sound_speed_of_a_polycrystal_in_km/s": 2.39, "Debye_mean_of_the_sound_speeds_in_km/s": 2.65, "highest_sound_speed_in_any_direction_in_km/s": 5.15, "lowest_sound_speed_in_any_direction_in_km/s": 1.83, "acoustic_impedance_of_a_polycrystal_in_MRayl": 22.8, "Debye_temperature_from_the_elastic_constants_in_K": 285, "least_lattice_thermal_conductivity_at_300_K_by_Cahill's_model_in_W/(m_K)": 0.65, "lattice_thermal_conductivity_at_300_K_by_Slack's_formula_in_W/(m_K)": 2.4}, "structure": {"cell": {"a": 5.521, "c": 11.132}, "sites": [["Cu", "4a", 0, 0, 0], ["In", "4b", 0, 0, 0.5], ["S", "8d", 0.2217, 0.25, 0.125]], "relaxed_in": "r²SCAN", "starting_structure": "a measured one from the Crystallography Open Database"}, "notes_on_the_results": {"notes": ["Sound, from the elastic constants by the DFT code's r²SCAN: in a polycrystal 4.81 km/s lengthwise and 2.39 in shear, from a bulk modulus of 73.6 GPa, a shear modulus of 27.2 GPa and a density of 4.75 g/cm³. Its acoustic impedance is 22.8 MRayl.", "The three waves' speeds in km/s are 4.45, 2.89 and 2.82 along a; 4.50, 2.89 and 2.89 along c. Over all directions they range from 1.83 to 5.15.", "Debye temperature: 285 K, from a mean speed of 2.65 km/s, which is over the single crystal's directions and weights the slowest waves most.", "Cahill's model gives 0.65 W/(m K) at 300 K for the conductivity that its lattice would have as a glass, which is roughly the least that it could have.", "Slack's formula gives 2.4 W/(m K) at 300 K, for 8 atoms in the primitive cell and a Grüneisen parameter of 2.02, which is only guessed from Poisson's ratio, 0.34. No scattering of phonons was calculated."]}, "run_times": {"this_calculation": ["r²SCAN relaxation in a fixed cell for the elastic constants, 4 runs (8 atoms, 12×12×12 k-mesh): from 83 s to 1.9 min (both of those: 5 steps) on 16 vCPUs (AMD EPYC), summing to 6.6 min."]}}